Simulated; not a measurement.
{"formula": "Ho4Te3S4", "space_group": "C2/m", "property": "electric field gradients and quadrupole couplings", "method": {"name": "r²SCAN+rVV10", "program": "our DFT code", "known_error": "In our tests on 74 crystals, 83 quadrupole couplings of various elements lay typically 10% from the measured ones, and within 25% four times in five, though small ones can be far off."}, "notes": ["The gradients are for atoms at rest. Vzz is the tensor's principal value of largest size. A coupling is the size of eQVzz/h, for the isotope's tabulated quadrupole moment Q (Stone, IAEA, INDC(NDS)-0833, 2021). A site's number counts its element's sites in the structure's order.", "Spin–orbit coupling is left out, which can move the gradients at and beside Te. In our tests it moved some heavy elements' by next to nothing, and Bi's in Bi₂Se₃ by over half.", "Any hyperfine field from the 4f moments of Ho is left out.", "The remaining notes are on the crystal's structure and ground state.", "Ho is calculated as trivalent, with its 4f electrons held in the core, so their moment and levels are left out. Its PAW file is pslibrary's, regenerated with an added f projector that was set by agreement with VASP.", "The gap in r²SCAN+rVV10 is typically 20 to 30% too narrow, by our tests.", "The ground state's values with spin–orbit coupling are our DFT code's without it, plus the changes that VASP finds in r²SCAN, since our DFT code can't add it with our PAW files that hold 4f electrons in the core."], "structure": {"cell": {"a": 6.662, "b": 13.713, "c": 6.65, "beta": 103.32}, "sites": [["Ho", "8j", 0.2392, 0.3392, 0.7439], ["Te", "2a", 0, 0, 0], ["Te", "4i", 0.3668, 0, 0.6353], ["S", "4g", 0, 0.2827, 0], ["S", "4h", 0, 0.2111, 0.5]], "relaxed_in": "r²SCAN+rVV10", "starting_structure": "a calculated one, made by putting other elements into a structure from the Materials Project or the Crystallography Open Database and relaxing it with the learned potential PET-OMat"}, "values": {"sites": {"Ho": {"Vzz_1e21_V_per_m2": null}, "Te1": {"Vzz_1e21_V_per_m2": -7.91, "asymmetry": 0.58}, "Te2": {"Vzz_1e21_V_per_m2": 71.7, "asymmetry": 0.01}, "S1": {"Vzz_1e21_V_per_m2": -0.33, "asymmetry": 0.53, "Vzz_axis": "at 26° to its shortest bond (to Ho)", "isotope": "33S", "quadrupole_coupling_size_MHz": 0.549, "highest_NQR_line_MHz": 0.287}, "S2": {"Vzz_1e21_V_per_m2": -1.2, "asymmetry": 0.18, "Vzz_axis": "at 42° to its shortest bond (to Ho)", "isotope": "33S", "quadrupole_coupling_size_MHz": 2.02, "highest_NQR_line_MHz": 1.02}}}, "ground_state": {"method": "r²SCAN+rVV10", "program": "our DFT code", "energy_above_hull_meV_per_atom": 0, "magnetic_order_without_4f_moments": "none"}, "notes_on_the_results": {"notes": ["In 10²¹ V/m², Vzz comes out as +7.34 (asymmetry 0.37) at Ho. That isn't given as a value, since the 4f electrons are frozen as a round shell, which leaves out their own gradient.", "By Löwdin's projections, S1's p orbital along the axis of Vzz holds 1.58 electrons, and the two across it 1.60 each on average; S2's p orbital along the axis of Vzz holds 1.60 electrons, and the two across it 1.58 each on average. These counts move charge from anions to cations, so they compare only between sites with like neighbours, and to about 0.03 electron. In our tests an imbalance of under 0.2 electron followed the gradient poorly."]}, "run_times": {"this_property": ["Our DFT code, r²SCAN+rVV10 single point with electric field gradients (11 atoms, 135 k-points): 9 s on 16 vCPUs (AMD EPYC).", "Our DFT code, r²SCAN+rVV10 single point (11 atoms, 135 k-points): 8 s on 16 vCPUs (AMD EPYC).", "Together these used 4.5 vCPU-minutes."]}}